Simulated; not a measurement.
{"formula": "Nb4Mo3Cr", "space_group": "P4/mmm", "property": "orbital make-up of the electronic states", "method": {"name": "r²SCAN, with Löwdin's projections of the states", "program": "our DFT code", "known_error": "In our tests on 61 crystals, our DFT code and VASP agreed within 0.05 eV on a centre and 1 point on a share nine times in ten, but another choice of orbitals often changes a share by 10 to 60% of itself, and typically moves a centre by 0.1 eV, or by 0.3 for an early metal's d and 0.7 for a metal's p."}, "notes": ["Our DFT code projects the states on free atoms' orbitals, made orthogonal by Löwdin's method, and our own script averages over energy, so counts and shares are approximate.", "A shell's centre is the mean energy of the middle 80% of its filled states, over all its element's atoms, and its marks are the means around their 10% and 90% points. Its count includes its share of the bonds, so a formally empty shell has one too.", "Energies are from the Fermi level, and states are counted down to −17 eV. A shell may have gaps between its marks, so its centre is a mean and needn't be a level. Weight in a distant band can pull a mark far out, and the centre too.", "Densities of states are of both spins, and are converged to about 5%, except beside narrow peaks and in dips. Those at the Fermi level are averaged over about 0.1 eV, so beside a steep edge they take in its tail.", "The rest of the states lies in shells that aren't named, such as most elements' outer s, or in no orbital, as between the atoms. Most metals' empty p shells aren't projected on, so their neighbours' counts and shares take in part of that weight.", "The remaining notes are on the crystal's structure and ground state.", "r²SCAN puts the magnetic metals Cr, Fe and Co too low in energy beside many of their compounds, so one that has been made can seem unstable, most of all where that element is among its competing phases.", "r²SCAN can give a metal moments that are too large, or that the real one lacks, and can choose the wrong order."], "structure": {"cell": {"a": 3.194, "c": 12.77}, "sites": [["Nb", "2g", 0, 0, 0.1269], ["Nb", "2g", 0, 0, 0.3793], ["Mo", "1c", 0.5, 0.5, 0], ["Mo", "2h", 0.5, 0.5, 0.2535], ["Cr", "1d", 0.5, 0.5, 0.5]], "relaxed_in": "r²SCAN", "starting_structure": "a calculated one from the Alexandria database"}, "values": {"filled_shells": {"Nb 4d": {"electrons_per_atom": 4.2, "centre_eV": -2.11, "lower_mark_eV": -3.8, "upper_mark_eV": -0.5}, "Mo 4d": {"electrons_per_atom": 5.3, "centre_eV": -2.03, "lower_mark_eV": -3.7, "upper_mark_eV": -0.5}, "Cr 3d": {"electrons_per_atom": 5.1, "centre_eV": -1.52, "lower_mark_eV": -3.1, "upper_mark_eV": -0.4}}, "states_at_the_fermi_level_per_eV_per_atom": 0.72, "mean_states_per_eV_per_atom_in_ranges_from_the_fermi_level": {"−1.5 to 0 eV": 1.29, "−0.3 to 0 eV": 0.89, "0 to 0.3 eV": 0.58, "0 to 1.5 eV": 0.54}, "shares_at_the_fermi_level_percent": {"Nb 4d": 33, "Mo 4d": 31, "Cr 3d": 19, "the rest": 17}, "states_at_the_fermi_level_per_eV_per_atom_of_its_element": {"Nb 4d": 0.47, "Mo 4d": 0.6, "Cr 3d": 1.09}}, "ground_state": {"method": "r²SCAN", "program": "our DFT code", "energy_above_hull_meV_per_atom": 68, "magnetic_order": "antiferromagnetic"}, "notes_on_the_results": {"notes": ["Within 1.5 eV of the Fermi level the density of states, per eV and atom and averaged over about 0.1 eV, is highest (1.65) at −0.75 eV. It stays above half of that from −2.48 to −0.08 eV, which reaches beyond those 1.5 eV. Within 1.5 eV of the Fermi level it is lowest (0.41) at +0.65 eV."]}, "run_times": {"this_property": ["Our DFT code, r²SCAN single point with density of states (16 atoms, 363 k-points, 1,323-point k-mesh for the density of states, spin-polarised): 56 s on 16 vCPUs (AMD EPYC)."]}}